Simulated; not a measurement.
{"formula": "La2ScCrS6", "space_group": "P2_1/c", "property": "surface energy and band edges", "of": {"face": "(0 0 1)", "terminations": ["2 S, with ScCr at 0.48 Å beneath it as cut", "La2S2, with 2 S at 1.88 Å beneath it as cut"]}, "method": {"name": "r²SCAN on a slab", "program": "dft"}, "notes": ["The cut breaks 13.1 La–S (2.91 to 3.28 Å), 2.2 Cr–S (2.40 Å) and 2.2 Sc–S (2.53 Å) bonds per nm², for the two new faces together.", "The slab's two sides differ, so its energy and stress are their means, and any pair of numbers is in the order of the terminations.", "The slab is bare and stoichiometric. A learned potential (PET-OMat) chose its cut.", "The remaining notes are on the crystal's structure and ground state.", "r²SCAN can choose the wrong magnetic order, or give one to a crystal that really has none."], "caution": "Some of these results are doubtful; see the notes after them.", "values": {"mean_surface_energy_J_per_m2": null, "ionisation_energy_eV": null, "electron_affinity_eV": null}, "structure": {"cell": {"a": 6.489, "b": 7.056, "c": 11.411, "beta": 124.03}, "sites": [["La", "4e", 0.2829, 0.0917, 0.7513], ["Sc", "2a", 0, 0, 0], ["Cr", "2d", 0.5, 0, 0.5], ["S", "4e", 0.1537, 0.021, 0.2576], ["S", "4e", 0.2425, 0.6856, 0.0504], ["S", "4e", 0.3735, 0.199, 0.0516]], "relaxed_in": "r²SCAN", "starting_structure": "a calculated one from the Alexandria database", "slab": {"atoms": 60, "thickness_A": 28.4, "surface_cell": {"a": 6.49, "b": 7.06, "gamma": 90.0}}}, "ground_state": {"method": "r²SCAN", "program": "dft", "energy_above_hull_meV_per_atom": 13, "magnetic_order": "antiferromagnetic"}, "notes_on_the_results": {"notes": ["As cut, the slab has an electric field inside, from a polar cut or from charge that passes between its sides, and it wasn't relaxed. Another termination of this face needn't have one. Such a field tilts a slab's levels, and makes its energy depend on its thickness. So its figures are unreliable, and none is given as a value.", "The remaining notes are on the crystal's structure and ground state.", "Without a U, the gap in r²SCAN of a compound with moments on an open d shell can be several times too narrow."], "on_the_method": {"known_error": "None applies, since it gives no value."}}, "run_times": {"this_property": ["The learned potential PET-OMat, first guess at the structure, which DFT may not use (20 atoms): 8 s on 4 vCPUs (Intel Xeon).", "The learned potential PET-OMat, screening and relaxations of candidate slabs, 5 runs: from 50 s (at most 96 atoms, 1 face) to 5.5 min (at most 96 atoms, 14 faces) on 16 vCPUs (Intel Xeon), summing to 11 min.", "r²SCAN relaxation in a fixed cell, 6 runs (spin-polarised, cell with vacuum): from 62 s (40 atoms, 9 k-points, 5 steps) to 1.8 min (60 atoms, 9 k-points, 4 steps) on 16 vCPUs, summing to 8.1 min.", "r²SCAN single point, 18 runs (spin-polarised): from 10 s (20 atoms, 36 k-points) to 20 min (60 atoms, 72 k-points, cell with vacuum) on 16 vCPUs, summing to 40 min.", "r²SCAN single point (120 atoms, 40 k-points, spin-polarised, cell with vacuum): 8.9 min on 32 vCPUs (AMD EPYC).", "r²SCAN single point with band energies, 4 runs (spin-polarised): from 8 s (20 atoms, 24 k-points, bands at 1 k-point) to 2.8 min (60 atoms, 9 k-points, bands at 17 k-points, cell with vacuum) on 16 vCPUs (AMD EPYC), summing to 8.1 min.", "HSE06 single point with band energies (20 atoms, 24 k-points, bands at 1 k-point, spin-polarised): 37 s on 16 vCPUs (AMD EPYC).", "HSE06 single point, 3 runs (40 atoms, 4 k-points, spin-polarised, cell with vacuum): 1.7 to 1.9 min each on 16 vCPUs (AMD EPYC), summing to 5.3 min.", "Together these used 24 vCPU-hours.", "These runs were for 5 cuts of its faces together."]}}